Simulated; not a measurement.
{"formula": "PSe", "space_group": "C2/m", "property": "lattice thermal conductivity", "of": {"temperature_K": 300}, "method": {"name": "the phonons' Boltzmann equation with three-phonon, four-phonon and isotope scattering, and wave-like tunnelling between branches, on forces from r²SCAN+rVV10", "program": "The DFT code, phono3py 4.13 and FourPhonon 1.3, with our own scripts for the force constants", "known_error": "In our test of r²SCAN+rVV10 near 300 K on 14 crystals of layers or chains, and none of molecules, it was typically a factor of 1.4 from the measured value, and mostly too high."}, "notes": ["The conductivity is a mean over directions, for the perfect lattice as it is at 0 K, whether or not that survives to this temperature.", "The force constants were fitted to the forces in 192 randomly displaced supercells, with Born charges found by perturbation theory with r²SCAN.", "Across weak bonds the value is the least sure: in three layered crystals, other random supercells moved it by 11 to 24%, and the ratio of the best direction to the worst by up to 37%.", "The strongest bonds set the cubic forces' share, which says little of a loosely held atom.", "The carriers' medians are weighted by the heat that each mode carries, and that of the free path needn't be the product of the other two. These medians follow whichever modes still carry the heat, so more scattering can raise them.", "The carriers' speed along a direction is only its part that way, and the figures that name no direction are of the mean.", "Branches are counted from the lowest at each wavevector.", "The phonons' mesh has 3,822 wavevectors, and a listed mode's share of the heat is that of all its equivalent wavevectors together. The modes nearest Γ also stand for the longer waves that the mesh misses, so their shares, and those of the lowest frequencies, depend on the mesh. The four-phonon rates are sampled at random, so the lifetime and share of a mode that is scattered mostly that way can be far off.", "Tunnelling between branches is in the conductivity, and is left out of the shares of the heat and of the medians.", "The grains' walls are taken to scatter every phonon. The values by axis within one grain include tunnelling.", "Wavevectors q are in the reciprocal axes of the conventional cell."], "caution": "The crystal's structure or ground state is in some doubt; see the notes after the results.", "values": {"conductivity_W_per_m_K": 5.1, "conductivity_by_axis_W_per_m_K": {"a": 0.88, "b": 13, "c": 1.1}, "principal_conductivities_W_per_m_K": [0.76, 1.2, 13], "isotopically_pure_conductivity_W_per_m_K": 5.3, "conductivity_in_100_nm_grains_W_per_m_K": 4.0, "conductivity_by_axis_within_one_100_nm_grain_W_per_m_K": {"a": 0.62, "b": 10, "c": 0.87}, "frequency_below_which_heat_is_carried_in_100_nm_grains_cm-1": {"50%": 78, "90%": 150}, "percent_of_heat_by_the_lowest_three_branches_in_100_nm_grains": 46, "lattice_thermal_diffusivity_mm2_per_s": 3.4, "isochoric_heat_capacity_MJ_per_m3_K": 1.48, "heat_carriers": {"median_free_path_nm": 22, "median_speed_km_per_s": 2.3, "median_lifetime_ps": 8.1, "percent_of_heat_capacity_that_carries_half_the_heat": 5.3}, "heat_carriers_along_the_best_direction": {"median_speed_km_per_s": 2.4, "median_lifetime_ps": 7.3, "percent_of_heat_capacity_that_carries_half_the_heat": 4.3}, "heat_carriers_along_the_worst_direction": {"median_speed_km_per_s": 0.87, "median_lifetime_ps": 16, "percent_of_heat_capacity_that_carries_half_the_heat": 0.77}, "frequency_below_which_heat_is_carried_cm-1": {"50%": 67, "90%": 149}, "percent_of_heat_by_frequency_cm-1": {"0 to 50": 36, "50 to 100": 30, "100 to 150": 25, "150 to 200": 3, "200 to 250": 0, "250 to 300": 0, "300 to 350": 1, "over 350": 5}, "percent_of_heat_by_branch": {"1": 11, "2": 14, "3": 25, "4": 16, "5": 4, "6": 10, "7 to 12": 18}, "modes_that_carry_the_most_heat": [{"branch": 3, "at": "q = (1/7, 1/21, 0)", "equivalent_wavevectors": 4, "frequency_cm-1": 31, "speed_km_per_s": 5.6, "lifetime_ps": 28, "percent_of_heat": 1.3}, {"branch": 3, "at": "q = (0, 1/21, 1/13)", "equivalent_wavevectors": 4, "frequency_cm-1": 31, "speed_km_per_s": 5.5, "lifetime_ps": 26, "percent_of_heat": 1.2}, {"branch": 3, "at": "q = (0, 1/21, 0)", "equivalent_wavevectors": 2, "frequency_cm-1": 29, "speed_km_per_s": 5.9, "lifetime_ps": 37, "percent_of_heat": 1.2}, {"branch": 3, "at": "q = (1/7, 1/21, −1/13)", "equivalent_wavevectors": 4, "frequency_cm-1": 31, "speed_km_per_s": 5.5, "lifetime_ps": 23, "percent_of_heat": 0.9}, {"branch": 3, "at": "q = (1/7, 1/21, 1/13)", "equivalent_wavevectors": 4, "frequency_cm-1": 34, "speed_km_per_s": 5.1, "lifetime_ps": 20, "percent_of_heat": 0.7}, {"branch": 3, "at": "q = (0, 1/21, 2/13)", "equivalent_wavevectors": 4, "frequency_cm-1": 36, "speed_km_per_s": 4.8, "lifetime_ps": 19, "percent_of_heat": 0.5}, {"branch": 3, "at": "q = (2/7, 1/21, −1/13)", "equivalent_wavevectors": 4, "frequency_cm-1": 34, "speed_km_per_s": 4.9, "lifetime_ps": 18, "percent_of_heat": 0.5}, {"branch": 3, "at": "q = (2/7, 1/21, 0)", "equivalent_wavevectors": 4, "frequency_cm-1": 35, "speed_km_per_s": 4.9, "lifetime_ps": 17, "percent_of_heat": 0.5}], "heat_capacity_weighted_anharmonic_linewidth_percent_of_frequency": 1.6, "cubic_forces_at_classical_thermal_displacements_percent_of_harmonic": 16, "four_phonon_percent_of_heat_carrying_phonons_scattering": 27, "tunnelling_percent_of_conductivity": 1}, "structure": {"cell": {"a": 10.978, "b": 3.355, "c": 5.459, "beta": 94.65}, "sites": [["P", "4i", 0.0089, 0, 0.2049], ["Se", "4i", 0.3463, 0, 0.7641]], "relaxed_in": "r²SCAN+rVV10", "starting_structure": "a calculated one from the Alexandria database"}, "ground_state": {"method": "r²SCAN+rVV10", "program": "dft", "energy_above_hull_meV_per_atom": 54, "magnetic_order": "none"}, "notes_on_the_results": {"notes": ["The direction of the lowest principal value lies 29° from a.", "The conductivity would be 64% higher without four-phonon scattering, and 9% lower in the relaxation-time approximation. The rise without four-phonon scattering is more than those collisions' share suggests, partly since it rests on modes with little other scattering, which are sampled coarsely.", "Our own correction for the longest sound waves, which phono3py's mesh samples poorly, gives 4% of the conductivity.", "By the fitted force constants, the lowest optical mode at Γ is 56 cm⁻¹, with 90% of its kinetic energy on Se; and the lowest mode of the waves that double the cell, at q = (1, 0, 1/2), is 31 cm⁻¹, with 79% of its kinetic energy on Se and 21% on P. Under 40 cm⁻¹ the fit can be off by tens of cm⁻¹, and can hide a weak instability. A mode can be low because its atoms are heavy, so these shares needn't show which atom is held most loosely.", "A separate calculation of its harmonic spectrum, by frozen waves, found no imaginary mode at its own wavevectors.", "The remaining notes are on the crystal's structure and ground state.", "The crystal lies 54 meV per atom above another structure of this formula, one from the Materials Project in space group P2_1/c.", "At its size, the gap in r²SCAN+rVV10 is typically 20 to 40% too narrow, by our tests, and can be under half the real one."]}, "run_times": {"this_property": ["Drawing of randomly displaced supercells: 1 s on 4 vCPUs (AMD EPYC).", "r²SCAN+rVV10 single point, 70 runs: from 5 s (32 atoms, 10 k-points) to 26 s (32 atoms, 3×3×3 k-mesh) on 16 vCPUs, summing to 14 min.", "r²SCAN+rVV10 single point, 126 runs: from 6 s (16 atoms, 12 k-points) to 37 s (28 atoms, 9 k-points) on 4 vCPUs, summing to 41 min.", "r²SCAN DFPT permittivity and Born charges with their ground state (4 atoms, 216 k-points, further k-points of its own for the field's response): 20 s on 16 vCPUs (Intel Xeon).", "phono3py and FourPhonon, phonon Boltzmann transport with three-phonon scattering and randomly sampled four-phonon processes, after a fit of force constants to given forces (4 atoms, 3,822 three-phonon q-points): 8.0 min on 16 vCPUs (AMD EPYC).", "Together these used 8.7 vCPU-hours."]}}